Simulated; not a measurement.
{"formula": "Cd3BeS4", "space_group": "P-43m", "property": "piezoelectric response", "method": {"name": "r²SCAN, from the Berry phases and stresses of strained cells, the Born charges and the vibrations at Γ, at 0 K", "program": "dft", "known_error": "In our tests of r²SCAN on three crystals like wurtzite, d₃₃ was 2 to 20% from the measured one, and a soft crystal's coefficients, or those whose electrons' and atoms' parts largely cancel, can be much further off."}, "notes": ["The coefficients are the independent ones of one domain, in Voigt's notation, with x along a and y in the plane of a and b. e is for a held strain, and d for a free crystal. Both change sign in the inverted crystal.", "The remaining notes are on the crystal's structure and ground state.", "The gap in r²SCAN is typically 20 to 30% too narrow, by our tests."], "caution": "Some of these results are doubtful; see the notes after them.", "structure": {"cell": {"a": 5.616}, "sites": [["Cd", "3c", 0, 0.5, 0.5], ["Be", "1a", 0, 0, 0], ["S", "4e", 0.2216, 0.2216, 0.2216]], "relaxed_in": "r²SCAN", "starting_structure": "a calculated one from the Alexandria database"}, "values": {"largest_longitudinal_e_C_per_m2": 0.25, "largest_longitudinal_d_pC_per_N": 3.8, "largest_shear_d_pC_per_N": 6.6, "size_of_hydrostatic_d_pC_per_N": 0.0, "largest_longitudinal_g_mV_m_per_N": 47.0, "largest_thickness_coupling_k2_percent": 0.7, "largest_shear_thickness_coupling_k2_percent": 1.8, "largest_clamped_film_e31f_C_per_m2": 0.23, "largest_harvesting_figure_GPa": 0.66, "e_C_per_m2": {"e14": 0.22}, "d_pC_per_N": {"d14": 6.6}, "elastic_constants_GPa": {"C11": 88.5, "C12": 57.9, "C44": 32.9}}, "ground_state": {"method": "r²SCAN", "program": "dft", "energy_above_hull_meV_per_atom": 51, "magnetic_order": "none"}, "notes_on_the_results": {"notes": ["The longitudinal e is largest in size along [111], at +0.25 C/m². Of that, −0.74 comes from the electrons with the atoms held, and +0.99 from the atoms' shifts, to which the vibration at 213 cm⁻¹ (58% S and 38% Cd, by kinetic energy) gives +0.68.", "A plate's most nearly longitudinal thickness vibration has a coupling k² of up to 0.7%, with the plate's normal along [111]. Along it, the static permittivity with the cell held is 9.0, and the stiffness against stretching is 112 GPa. A shear thickness vibration's k² is up to 1.8%, with the normal along [110]. Its motion is along (x, y, z) = (0.00, 0.00, 1.00), with an e of 0.22 C/m² in size and a stiffness at zero field of 32.9 GPa. The static permittivity along that normal is 9.0.", "In a film that its substrate holds in the plane, the transverse coefficient e₃₁,f, which is the charge on its faces for a stretch in the plane, is up to 0.23 C/m² in size, with the film's normal along (x, y, z) = (0.56, 0.56, 0.60). With that normal, e₃₁,f is −0.23 C/m² for any stretch in the plane. Of the −0.23, +0.68 comes from the electrons with the atoms held, and −0.91 from the atoms' shifts, to which the vibration at 213 cm⁻¹ (58% S and 38% Cd, by kinetic energy) gives −0.62. The harvesting figure e₃₁,f²/ε is up to 0.66 GPa, with the normal along (x, y, z) = (0.57, 0.57, 0.60), where the film's relative permittivity is 9.1.", "In size, the largest longitudinal d is 3.8 pC/N, along [111]. The largest voltage coefficient g of a plate with electrodes on its faces, which is d over the free crystal's permittivity, both along its normal, is 47.0 mV m/N, along [111]. The largest shear coefficient of any cut is 6.6 pC/N in size, with the field along [001], and the shear in the plane normal to the field. The crystal isn't polar, so an equal pressure on all sides gives no polarisation.", "The electrons' and the atoms' parts largely cancel, so e and the figures that follow from it are rough."]}, "run_times": {"this_property": ["r²SCAN DFPT Γ-point phonons, permittivity and Born charges with their ground state (8 atoms, 5×5×5 k-mesh, further k-points of its own for the field's response): 24 s on 16 vCPUs (AMD EPYC).", "r²SCAN single point with Berry-phase polarisation, 3 runs (8 atoms, 5×5×5 k-mesh): 10 to 12 s each on 4 vCPUs (Intel Xeon), summing to 33 s.", "Together these used 8.6 vCPU-minutes."]}}